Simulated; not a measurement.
{"formula": "GdAl2Si2", "space_group": "P-3m1", "property": "surface energy and work function", "of": {"face": "(1 0 -1 0)", "termination": "half a plane of Gd, with AlSi at 1.21 Å beneath it as cut"}, "method": {"name": "r²SCAN on a slab", "program": "dft", "known_error": "In our r²SCAN tests on four faces of Fe and Ni, work functions were 0.25 to 1.0 eV too low, and Fe's mean surface energy matched measurement; other magnets' are untested."}, "notes": ["The slab was started in the crystal's magnetic order, and no other was tried at the face.", "The surface stress is rough: in our test on one face of a metal, it went from 0.8 to 1.9 N/m with the mesh and the thickness.", "The moments are sizes, for each element's outermost atoms, however deep those lie. Each is within a sphere whose radius is about 0.4 of its atom's shortest bond, so a change in that bond at the face changes the value by that alone.", "The cut leaves half of one plane on each side, and a face that ends in a whole plane can have very different values.", "The cut breaks 10.7 Gd–Al (3.40 Å), 10.7 Gd–Si (2.99 Å) and 7.2 Al–Si (2.50 Å) bonds per nm², besides 3.6 Al–Al (3.06 Å) contacts, for the two new faces together.", "The slab is bare and stoichiometric. A learned potential (PET-OMat, with Tb for Gd) chose its cut and starting positions, from which r²SCAN relaxed it. A reconstruction may have been missed, and no other thickness was tried.", "The remaining notes are on the crystal's structure and ground state.", "r²SCAN can choose the wrong magnetic order in a metal."], "caution": "The crystal's structure or ground state is in some doubt; see the notes after the results.", "values": {"surface_energy_J_per_m2": 1.25, "work_function_eV": 3.1, "tensile_surface_stress_averaged_over_directions_N_per_m": 0.8, "outer_atoms_move_out_from_slab_middle_A": {"Gd": -0.29}, "moment_within_spheres_of_topmost_atoms_μB": {"Gd": 7.18}, "their_moment_within_spheres_in_the_crystal_μB": {"Gd": 7.1}}, "structure": {"cell": {"a": 4.185, "c": 6.676}, "sites": [["Gd", "1a", 0, 0, 0], ["Al", "2d", "1/3", "2/3", 0.359], ["Si", "2d", "1/3", "2/3", 0.737]], "relaxed_in": "r²SCAN", "starting_structure": "a measured one from the Crystallography Open Database", "slab": {"atoms": 30, "thickness_A": 10.9, "surface_cell": {"a": 7.88, "b": 7.88, "gamma": 64.2}}}, "ground_state": {"method": "r²SCAN", "program": "dft", "energy_above_hull_meV_per_atom": 0, "magnetic_order": "ferromagnetic", "kind_of_order_is_decided_in_this_method": false}, "notes_on_the_results": {"notes": ["Another cut of this face gives 1.16 J/m², as the mean of its two sides.", "The remaining notes are on the crystal's structure and ground state.", "The magnetic order is undecided, since the lowest states are too close to rank with confidence."]}, "run_times": {"this_property": ["The learned potential PET-OMat, first guess at the structure, which DFT may not use (5 atoms): 10 s on 4 vCPUs (AMD EPYC).", "The learned potential PET-OMat, screening and relaxations of candidate slabs, 3 runs (at most 96 atoms): from 21 s (1 face) to 1.8 min (12 faces) on 16 vCPUs (AMD EPYC), summing to 2.7 min.", "r²SCAN relaxation in a fixed cell (20 atoms, 45 k-points, spin-polarised, cell with vacuum, 5 steps): 5 s on one H100 GPU.", "r²SCAN relaxation in a fixed cell (10 atoms, 81 k-points, spin-polarised, cell with vacuum, 5 steps): 24 s on 4 vCPUs (AMD EPYC 9R45).", "r²SCAN relaxation in a fixed cell, 2 runs (spin-polarised, cell with vacuum): 53 s (15 atoms, 54 k-points, 6 steps) and 1.7 min (30 atoms, 25 k-points, 5 steps) on 16 vCPUs.", "r²SCAN single point, 4 runs (spin-polarised): from 22 s (10 atoms, 169 k-points, cell with vacuum) to 2.3 min (20 atoms, 91 k-points, cell with vacuum) on 4 vCPUs, summing to 4.6 min.", "r²SCAN single point, 4 runs (spin-polarised): from 18 s (5 atoms, 2,106 k-points) to 47 s (30 atoms, 49 k-points, cell with vacuum) on 16 vCPUs, summing to 2.6 min.", "Together these used 2.4 vCPU-hours and 5 s of an H100.", "These runs were for 4 cuts of its faces together."]}}